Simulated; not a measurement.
{"formula": "Ba4GeP", "space_group": "I4_1/amd", "property": "Bader charges", "method": {"name": "r²SCAN, with Bader's analysis of the density", "program": "our DFT code", "known_error": "In our tests on over 100 crystals, our DFT code's and VASP's mean charges of an element differed by 0.01 e in the median, and by about 0.3 e at most, in perchlorates, where our DFT code's match a calculation with all the electrons."}, "notes": ["A Bader charge is not an oxidation state: in a salt it's usually smaller, and in an alloy it also counts how the atoms share the space.", "Our own script averages the atoms' charges, and gives any maximum of the density on a bond between two like atoms of a non-metal or metalloid to those atoms.", "Electrons between the atoms, as in an electride, count as an atom's unless the density has a maximum there."], "caution": "The crystal's structure or ground state is in some doubt; see the notes after the results.", "structure": {"origin_choice": 2, "cell": {"a": 7.846, "c": 15.715}, "sites": [["Ba", "16f", 0.2546, 0, 0], ["Ge", "4a", 0, 0.75, 0.125], ["P", "4b", 0, 0.25, 0.375]], "relaxed_in": "r²SCAN", "starting_structure": "a calculated one from the Alexandria database"}, "values": {"mean_charges_e": {"Ba": 1.12, "Ge": -2.39, "P": -2.08}, "mean_basin_volumes_Å3": {"Ba": 34.2, "Ge": 58.2, "P": 46.7}}, "ground_state": {"method": "r²SCAN", "program": "our DFT code", "energy_above_hull_meV_per_atom": 9, "magnetic_order": "ferromagnetic"}, "notes_on_the_results": {"notes": ["The remaining notes are on the crystal's structure and ground state.", "DFT often gives a metal weak moments that the real one lacks, so this one's may not be real."]}, "run_times": {"this_property": ["Our DFT code, r²SCAN single point with Bader charges (12 atoms, 200 k-points, spin-polarised): 1.7 min on 16 vCPUs (Intel Xeon)."]}}